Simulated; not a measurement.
{"series": "Sharp joins with PtSi(010)", "what_changes": "the other conductor, and with it the match of the lattices", "about": "These values are gathered from the members' own records, and the series may have further members that aren't given here. A pair of members is compared in the methods that have both. The methods disagree on it if two put it in opposite orders, each by more than any stated margin, and it's otherwise too close to tell if one is within that margin. Signs are counted likewise. A percentage is null where the mean size is within the margin. Agreement between methods doesn't show that they're right.", "quantities": [{"quantity": "the specific resistance at 300 K, in fΩ m²", "methods_and_checks": [{"for": ["Cu(111)", "Ir(111)", "Mo(110)", "Rh(111)", "Ru(0001)", "W(110)"], "about": "Landauer transmission at zero bias between perfect leads, by plane-wave DFT, with every method on one structure. The value is 1/G − (1/G₁ + 1/G₂)/2, where G₁ and G₂ are the ballistic conductances of the two leads alone. This method missed its lab check. On sharp joins of 27 pairs of elemental metals, the main method differed from the resistances measured in cold, mostly sputtered multilayers by a factor of 1.8 on average, with 16 too high, and several off by over threefold. A magnet counted by a quarter of the sum of its two spins' resistances. Without the 4 pairs that mix most in those samples the mean factor was 1.6. Where two pairs' measurements differ by over 75%, it ordered them rightly 83% of the time. Through a layer of h-BN it was many orders of magnitude under the one measurement, whose transferred sheet may not have been in clean contact. We found no usable measurement for a conducting liner, a residue or a compound's join."}, {"for": ["Co(0001)"], "about": "Landauer transmission at zero bias between perfect leads, by plane-wave DFT, with every method on one structure. The value is 1/G − (1/G₁ + 1/G₂)/2, where G₁ and G₂ are the ballistic conductances of the two leads alone. In a magnet each spin's resistance is found alone, and the two are combined in parallel. This method missed its lab check. On sharp joins of 27 pairs of elemental metals, the main method differed from the resistances measured in cold, mostly sputtered multilayers by a factor of 1.8 on average, with 16 too high, and several off by over threefold. A magnet counted by a quarter of the sum of its two spins' resistances. Without the 4 pairs that mix most in those samples the mean factor was 1.6. Where two pairs' measurements differ by over 75%, it ordered them rightly 83% of the time. Through a layer of h-BN it was many orders of magnitude under the one measurement, whose transferred sheet may not have been in clean contact. We found no usable measurement for a conducting liner, a residue or a compound's join."}], "members": [{"member": "Cu(111)", "note": "24:4 cells of Cu:PtSi, with their closest rows 8° apart and strains of up to 1.2%. Other forms, in r²SCAN: 1.2 (0.01 J/m² higher).", "r²SCAN": 1.2, "PBEsol": 1.18, "LAK": 1.23}, {"member": "Co(0001)"}, {"member": "Ir(111)", "note": "15:3 cells of Ir:PtSi, with their closest rows 4° apart and strains of up to 2.9%. Other forms, in r²SCAN: 1.71 (0.03 J/m² higher).", "r²SCAN": 1.75, "PBEsol": 1.72, "LAK": 1.77, "PBEsol+SOC": 1.86}, {"member": "Mo(110)", "note": "14:3 cells of Mo:PtSi, with their closest rows 6° apart and strains of up to 2.1%.", "r²SCAN": 2.43, "PBEsol": 2.35, "LAK": 2.52, "PBEsol+SOC": 2.58}, {"member": "Rh(111)", "note": "16:3 cells of Rh:PtSi, with their closest rows 8° apart and strains of up to 2.2%.", "r²SCAN": 1.75, "PBEsol": 1.72, "LAK": 1.78, "PBEsol+SOC": 1.86}, {"member": "Ru(0001)", "note": "16:3 cells of Ru:PtSi, with their closest rows 8° apart and strains of up to 2.5%. Other forms, in r²SCAN: 2.23 (0.01 J/m² higher).", "r²SCAN": 2.3, "PBEsol": 2.25, "LAK": 2.34, "PBEsol+SOC": 2.46}, {"member": "W(110)", "note": "14:3 cells of W:PtSi, with their closest rows 6° apart and strains of up to 1.8%.", "r²SCAN": 3.04, "PBEsol": 2.88, "LAK": 3.23, "PBEsol+SOC": 3.23}]}, {"quantity": "the work of adhesion (the least, where several interfaces were parted), in J/m²", "methods_and_checks": ["Plane-wave DFT, at 0 K, with the other methods as single points. Works of adhesion missed our lab check, on 12 similar pairs, nearly all with Cu. Clean cells at 0 K differed from the measurements, most of which were made hot, by 99% of their size on average (10 too high)."], "members": [{"member": "Cu(111)", "note": "24:4 cells of Cu:PtSi, with their closest rows 8° apart and strains of up to 1.2%.", "r²SCAN": 2.51, "PBEsol": 2.68, "RPBE": 1.79}, {"member": "Co(0001)"}, {"member": "Ir(111)", "note": "15:3 cells of Ir:PtSi, with their closest rows 4° apart and strains of up to 2.9%.", "r²SCAN": 3.65, "PBEsol": 3.84, "RPBE": 2.91}, {"member": "Mo(110)", "note": "14:3 cells of Mo:PtSi, with their closest rows 6° apart and strains of up to 2.1%.", "r²SCAN": 3.54, "PBEsol": 3.76, "RPBE": 2.94}, {"member": "Rh(111)", "note": "16:3 cells of Rh:PtSi, with their closest rows 8° apart and strains of up to 2.2%.", "r²SCAN": 3.57, "PBEsol": 3.8, "RPBE": 2.85}, {"member": "Ru(0001)", "note": "16:3 cells of Ru:PtSi, with their closest rows 8° apart and strains of up to 2.5%.", "r²SCAN": 3.51, "PBEsol": 3.75, "RPBE": 2.83}, {"member": "W(110)", "note": "14:3 cells of W:PtSi, with their closest rows 6° apart and strains of up to 1.8%.", "r²SCAN": 3.74, "PBEsol": 3.96, "RPBE": 3.13}]}]}